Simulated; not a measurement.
{"formula": "CH4LiN3", "space_group": "P2_1/c", "property": "band gap under pressure", "method": {"name": "r²SCAN+rVV10, from cells of slightly less and more volume with the shape and atoms relaxed, at 0 K", "program": "dft", "known_error": "In our tests of r²SCAN on nine mostly stiff crystals without moments, the gap's dE/d ln V was on average 1.0 eV from the measured one and its dE/dP 7 meV per GPa, though a soft crystal's error per GPa can be many times that."}, "notes": ["Its molecules, chains or layers are only weakly bound to one another, so the modulus, and any slope per GPa, is rough.", "The remaining notes are on the crystal's structure and ground state.", "The gap in r²SCAN+rVV10 is typically 20 to 30% too narrow, by our tests."], "structure": {"cell": {"a": 7.145, "b": 4.473, "c": 8.98, "beta": 102.9}, "sites": [["Li", "4e", 0.1498, 0.1202, 0.4806], ["C", "4e", 0.2502, 0.6297, 0.699], ["N", "4e", 0.1184, 0.6593, 0.1554], ["N", "4e", 0.3136, 0.0131, 0.0803], ["N", "4e", 0.3194, 0.5487, 0.8437], ["H", "4e", 0.0889, 0.565, 0.251], ["H", "4e", 0.3163, 0.631, 0.4912], ["H", "4e", 0.4244, 0.1075, 0.3493], ["H", "4e", 0.4389, 0.1284, 0.1151]], "relaxed_in": "r²SCAN+rVV10", "starting_structure": "a measured one from the Crystallography Open Database"}, "values": {"gap_slope_with_pressure_meV_per_GPa": 136, "gap_slope_with_log_volume_eV": -4.43, "least_direct_gap_slope_with_log_volume_eV": -4.87, "hydrostatic_bulk_modulus_GPa": 32.6}, "ground_state": {"method": "r²SCAN+rVV10", "program": "dft", "energy_above_hull_meV_per_atom": 10, "band_gap_eV": 4.78, "magnetic_order": "none"}, "notes_on_the_results": {"notes": ["With 2% less and more volume (steps of 0.02 in ln V), and the shape and atoms relaxed, the pressure changes by +0.69 and −0.62 GPa, which is a bulk modulus of 32.6 GPa. Each 1% of volume changes a by 0.44%, b by 0.37% and c by 0.20%, and the angles too.", "The r²SCAN+rVV10 gap changes by +89 meV when squeezed and by −88 meV when stretched, so dE/d ln V is −4.43 eV and dE/dP is 136.2 meV per GPa.", "The least direct gap changes by +98 meV when squeezed and by −96 meV when stretched, so its dE/d ln V is −4.87 eV and its dE/dP is 149.4 meV per GPa."]}, "run_times": {"this_property": ["r²SCAN+rVV10 relaxation in a fixed cell, 7 runs (36 atoms, 144 k-points): from 7 s (1 step) to 30 s (6 steps) on 16 vCPUs (AMD EPYC), summing to 2.4 min.", "r²SCAN+rVV10 single point with band energies, 3 runs (36 atoms, 36 k-points): from 8 s (bands at 49 k-points) to 9 s (bands at 63 k-points) on 16 vCPUs, summing to 26 s.", "Together these used 45 vCPU-minutes."]}}